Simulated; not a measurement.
{"formula": "MgIr5Zn6", "space_group": "Immm", "property": "Bader charges", "method": {"name": "r²SCAN, with Bader's analysis of the density", "program": "our DFT code", "known_error": "In our tests on over 100 crystals, our DFT code's and VASP's mean charges of an element differed by 0.01 e in the median, and by about 0.3 e at most, in perchlorates, where our DFT code's match a calculation with all the electrons."}, "notes": ["Sites are numbered by element in the order of the structure's list, and are given only where an element's atoms differ by 0.05 e or more.", "A Bader charge is not an oxidation state: in a salt it's usually smaller, and in an alloy it also counts how the atoms share the space.", "Our own script averages the atoms' charges, and gives any maximum of the density on a bond between two like atoms of a non-metal or metalloid to those atoms.", "Electrons between the atoms, as in an electride, count as an atom's unless the density has a maximum there.", "The values leave out spin–orbit coupling."], "structure": {"cell": {"a": 4.257, "b": 6.078, "c": 12.797}, "sites": [["Mg", "2a", 0, 0, 0], ["Ir", "2d", 0.5, 0, 0.5], ["Ir", "4i", 0, 0, 0.3355], ["Ir", "4j", 0.5, 0, 0.1568], ["Zn", "4h", 0, 0.2364, 0.5], ["Zn", "8l", 0, 0.2566, 0.1732]], "relaxed_in": "r²SCAN", "starting_structure": "a calculated one from the Alexandria database"}, "values": {"mean_charges_e": {"Mg": 1.62, "Ir": -0.86, "Zn": 0.44}, "charges_of_unlike_sites_e": {"Ir1": -0.89, "Ir2": -0.66, "Ir3": -1.03, "Zn1": 0.36, "Zn2": 0.49}, "mean_basin_volumes_Å3": {"Mg": 5.2, "Ir": 19.1, "Zn": 10.8}}, "ground_state": {"method": "r²SCAN", "program": "our DFT code", "energy_above_hull_meV_per_atom": 49, "magnetic_order": "none"}, "run_times": {"this_property": ["Our DFT code, r²SCAN single point with Bader charges (12 atoms, 540 k-points): 60 s on 4 vCPUs (Intel Xeon)."]}}